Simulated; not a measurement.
{"property": "XPS core-level shifts at a defect", "host": "wurtzite AlN", "formula": "AlN", "space_group": "P6_3mc", "defect": "an interstitial C", "symbol": "C_i(+2)", "charge": 2, "series": ["Core-level shifts of C in wurtzite AlN", "Core-level shifts of the host's atoms around an interstitial guest in wurtzite AlN"], "method": "Every value is calculated by DFT, and not measured, in the plane-wave PAW program VASP 6.6.1. The cell has 160 sites, on a lattice from r²SCAN in our DFT code, with one mean-value k-point, a cutoff of 410 eV and the PAW files Al_GW, C and N. The start is the lowest state of this charge in an earlier search of many sites, shapes and spins, in r²SCAN and HSE06. Its relaxation is in the meta-GGA r²SCAN, as a closed shell. That state's bonds, charges and core levels are used to choose at most three atoms, within 5.5 Å of the defect. On that structure, r²SCAN, the screened hybrid HSE06 and the GGA PBEsol give each one's binding energy as the difference of two total energies (ΔSCF), without and with a whole core hole. Its electron leaves the cell, the valence electrons relax, and the atoms and the other core electrons are held. The hole has no spin, and there is no spin–orbit coupling. Such an energy holds a constant of the PAW file, so only its shift is given, from a reference in the same supercell. Our own code aligns each cell with the perfect one by its far atoms' core levels, and takes out the potential of a charged defect's images, as Kumagai and Oba's point charges (Phys. Rev. B 89, 195205) in the crystal's calculated static permittivity. Bader charges are from critic2, with the smooth valence density summed in the whole density's basins, so they can differ from all-electron ones. The warm-ups start from neutral atoms' density, which in a charged cell draws a harmless warning from VASP's mixer (BRMIX).", "definitions": "A positive shift is to a higher binding energy. It's that between two peaks of one sample, with one Fermi level, in the limit of few defects. A defect that moves the Fermi level also moves all the peaks together, which isn't counted. A charged defect's own potential is counted, with no screening by free carriers or by a nearby defect of the other sign. The initial-state part is from the Kohn–Sham core level in the ground state, and the screening part is the rest, which is negative where the electrons screen the hole better than at the reference. The final state is the one that an SCF with a closed shell reached, and there are no satellites, widths or intensities. Few atoms lie beside a dilute defect, so a shift doesn't show that its peak could be seen. A small v is a vacancy.", "lab_check": "This method missed its lab check, whose mark was a mean miss of 25%. On 36 shifts of a host's atom with one or two known bonds changed, r²SCAN's mean miss was 0.63 eV, or 56% of the measured shifts' mean size (59% in HSE06 and 52% in PBEsol). Of the 34 that were measured at 0.3 eV or more, it gave 33 the right sign and 1 almost no shift, but it gave the smaller shift of Si–H in silicon the wrong sign. All are lines of O, C, Si, Ge or As, so no metal's line was checked, and none was measured at a lone defect in a bulk crystal. They are of the same bond at a surface, at an interface or in a film, where its strain, screening and charge differ. Our shift was too large in 13 of the 14 where our defect was charged (mostly O–H), and too small in 15 of the 22 where it was neutral. On 6 shifts between two forms of a guest, mostly in heavily doped or implanted samples, r²SCAN's mean miss was 2.55 eV (89%), with every sign right. Most of that miss is from two shifts in SiO₂ between forms of opposite charge, which it made about 2.5 times too large.", "known_error": "In our tests in r²SCAN, a cell about twice as large moved 35 shifts at 16 charged defects by a mean 0.02 eV (1.5% of their mean size) and at most 0.08, and 12 shifts at 6 neutral ones by a mean 0.04 eV (6%) and at most 0.15, at a deep defect in silicon. A cutoff of 600 eV with harder PAW files for the light elements moved 20 shifts by a mean 0.01 eV (0.7%). Like atoms' core levels in the perfect cells differ by up to 0.04 eV, and mostly by under 0.01, so a shift of under 0.1 eV means little. Searching 47 defects again, with three times the random moves, found a state that was over 0.1 eV lower at 5 of their 154 stable charges (3%), all in oxides.", "notes": ["In our tests on a few gas molecules, the frozen core of this PAW file for Al put two Al 2p shifts a mean 0.15 eV (12%) off all-electron ΔSCF's in PySCF."], "lines": [{"line": "C 1s", "atom": "C1", "which": "the defect's own C", "neighbours_in_r²SCAN": "1 N at 1.19 Å and 1 Al at 1.92 Å", "Bader_charge_in_r²SCAN_e": 0.67, "against": "the line of C_N(-1) in the same crystal", "shift_eV": {"r²SCAN": 7.93, "HSE06": 8.48, "PBEsol": 7.31}, "agreement_between_methods": "The three methods agree on the sign. They span 1.17 eV, or 15% of their mean size.", "parts_in_r²SCAN_eV": {"initial_state": 7.85, "screening": 0.08}, "alignment_and_images_included_in_r²SCAN_eV": 1.28, "reference_sites_in_r²SCAN": [{"neighbours": "4 Al at 1.89 to 1.91 Å", "Bader_charge_e": -2.94}]}, {"line": "Al 2p", "atom": "Al3", "which": "the Al whose bonds the defect changes most, or one of several such, which is on or near a site of its own, 1.9 Å from the nearest part of the defect", "neighbours_in_r²SCAN": "4 N at 1.87 to 2.18 Å, 1 C at 1.92 Å and 3 Al at 2.63 to 2.64 Å", "Bader_charge_in_r²SCAN_e": 2.42, "against": "the line of Al in the perfect crystal", "shift_eV": {"r²SCAN": 1.09, "HSE06": 1.11, "PBEsol": 1.01}, "agreement_between_methods": "The three methods agree on the sign. They span 0.10 eV, or 9% of their mean size.", "parts_in_r²SCAN_eV": {"initial_state": 1.14, "screening": -0.05}, "alignment_and_images_included_in_r²SCAN_eV": 0.85, "reference_sites_in_r²SCAN": [{"neighbours": "4 N at 1.89 to 1.90 Å", "Bader_charge_e": 2.4}]}, {"line": "N 1s", "atom": "N2", "which": "the N whose bonds the defect changes most, or one of several such, which is on or near a site of its own, 1.2 Å from the nearest part of the defect", "neighbours_in_r²SCAN": "1 C at 1.19 Å and 3 Al at 2.09 Å", "Bader_charge_in_r²SCAN_e": -1.88, "against": "the line of N in the perfect crystal", "shift_eV": {"r²SCAN": 4.6, "HSE06": 4.82, "PBEsol": 4.27}, "agreement_between_methods": "The three methods agree on the sign. They span 0.55 eV, or 12% of their mean size.", "parts_in_r²SCAN_eV": {"initial_state": 4.54, "screening": 0.06}, "alignment_and_images_included_in_r²SCAN_eV": 0.86, "reference_sites_in_r²SCAN": [{"neighbours": "4 Al at 1.89 to 1.90 Å", "Bader_charge_e": -2.4}]}], "structure_in_r²SCAN": {"shape": "One C lies 0.75 Å from a 4-fold site of N, with 1 N at 1.19 Å and 1 Al at 1.92 Å. Of the host's other atoms, these have drawn together: Al–N from 3.08 to 2.18 Å. Of the host's other atoms, these have drawn apart: Al–N from 1.90 to 3.11 Å.", "largest_force_eV_per_Å": 0.03, "triplet_above_the_closed_shell_at_this_structure_and_k_point_eV": 3.07, "nearest_and_most_shifted_atoms": {"columns": "atom, x, y and z (Å from the defect's middle), Bader charge (e), and initial-state shift (eV; Al 2p, C 1s and N 1s) from its own site in the perfect crystal, or for one of the defect's own atoms from its reference", "rows": ["C1 0.000 0.000 0.000 +0.67 +7.85", "N2 -0.003 0.006 1.191 -1.88 +4.54", "Al3 -0.001 0.000 -1.922 +2.42 +1.14", "Al4 0.000 -2.067 1.491 +2.39 +1.63", "Al5 1.789 1.040 1.493 +2.39 +1.63", "Al6 -1.792 1.041 1.495 +2.39 +1.62", "N7 1.613 0.936 -1.849 -2.33 +0.95", "N8 -1.614 0.935 -1.848 -2.33 +0.95", "N9 -0.001 -1.864 -1.852 -2.33 +0.94", "N10 1.549 -2.689 0.742 -2.39 +1.11", "N11 3.103 0.008 0.745 -2.39 +1.11", "N12 -1.550 -2.689 0.744 -2.39 +1.11", "N13 -3.105 0.009 0.746 -2.39 +1.11", "N14 1.554 2.694 0.748 -2.39 +1.11", "N15 -1.557 2.695 0.749 -2.39 +1.10", "Al16 3.110 0.006 -1.172 +2.40 +0.82", "N17 -0.001 0.004 -4.102 -2.44 +1.58"]}, "references": {"C_N(-1)": "One C lies on a 4-fold site of N, with 4 Al at 1.89 to 1.91 Å."}, "primitive_cell_Å": ["3.1071 0.0000 0.0000", "-1.5536 2.6908 0.0000", "0.0000 0.0000 4.9789"], "supercell_matrix": [[-4, 0, 0], [1, -2, 2], [2, 5, 0]], "nearest_image_Å": 12.4}, "run_times": ["r²SCAN relaxation in VASP, with core levels and a triplet's single point, 2 runs (160 to 161 atoms): 406 to 1,058 s each on 16 vCPUs (AMD EPYC).", "r²SCAN relaxation of the perfect cell in VASP, with core levels (160 atoms): 205 s on 16 vCPUs (AMD EPYC).", "r²SCAN single point in VASP, and its Bader charges in critic2, 3 runs (160 to 161 atoms): 157 to 312 s each on 16 vCPUs (AMD EPYC).", "r²SCAN single points without a core hole and with each, in VASP, from a semilocal warm-up, 4 runs (160 to 161 atoms): 252 to 416 s each on 16 vCPUs (AMD EPYC).", "HSE06 single point without a core hole, in VASP, from a semilocal warm-up, 3 runs (160 to 161 atoms): 481 to 636 s each on 16 vCPUs (AMD EPYC, Intel Xeon).", "HSE06 single point with a core hole, in VASP, from a semilocal warm-up, 6 runs (160 to 161 atoms): 383 to 589 s each on 16 vCPUs (AMD EPYC, Intel Xeon).", "PBEsol single points without a core hole and with each, in VASP, from a semilocal warm-up, 4 runs (160 to 161 atoms): 89 to 204 s each on 16 vCPUs (AMD EPYC, Intel Xeon).", "PBEsol single point without a core hole, in VASP, from a semilocal warm-up (160 atoms): 59 s on 16 vCPUs (Intel Xeon)."]}